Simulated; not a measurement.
{"formula": "K2CeInBr8", "space_group": "P2/m", "property": "relaxed structure and formation energy", "method": {"name": "r²SCAN+U (U = 1 eV on Ce)", "program": "dft", "known_error": "On oxides and halides of Ce and uranium in our tests, it missed measured formation enthalpies by 0.04 eV per atom on average."}, "notes": ["A learned potential took the relaxation's first steps, and DFT finished it. No distortion of lower symmetry was looked for, except any that an order of spins or orbitals brings, so the crystal may be unstable against one.", "The hull is built from a list of measured and predicted phases of these elements, in the same method. Most of those were relaxed by a learned potential and then loosely by DFT, which in a few left the potential's cell as it was.", "The energies of the metals with a U, and of O₂, F₂ and Cl₂, each have a shift that is fitted to measured formation enthalpies.", "A label such as Br1 counts that element's sites, in the structure's order.", "Our list of phases has no other structure of this formula, so none was compared.", "The electrons with a U may settle in several states, and this is the lowest that a search found in this cell. The moment on Ce is the spin alone, without the orbital moment, which opposes the spin and is usually larger.", "In our tests on UO₂, CeO₂ and CeF₃, the gap in r²SCAN+U was about 1 to 3 eV too narrow (against the measured gaps in Chen and Kaltsoyannis, J. Phys. Chem. C 126, 11426, 2022; Lukens et al., Chemical Science, 2023; and Itoh et al., Journal of Luminescence, 2009).", "r²SCAN+U can choose the wrong magnetic order, or give one to a crystal that really has none."], "caution": "Some of these results are doubtful; see the notes after them.", "values": {"formation_energy_eV_per_atom": -1.709, "energy_above_hull_meV_per_atom": 72, "band_gap_eV": 1.83, "gap_is_direct": true, "least_direct_gap_eV": 1.83, "density_g_per_cm3": 3.62, "volume_Å3_per_atom": 37.19, "magnetic_order": "ferromagnetic", "kind_of_order_is_decided_in_this_method": false, "net_moment_μB_per_formula_unit": 1.0, "dimensions_of_bonding": 3, "is_polar": false, "nearest_neighbours_Å": {"In–Br": 2.59, "Ce–Br": 2.85, "K–Br": 3.17}, "neighbours": {"K": "6 Br (2 at 3.17, 2 at 3.25 and 2 at 3.39 Å) [KBr₆ octahedron, angles 85 to 100°]", "Ce": "6 Br (2 at 2.85 and 4 at 3.00 Å) [CeBr₆ octahedron, angles 79 to 101°]", "In": "6 Br (2 at 2.59 and 4 at 2.79 Å) [InBr₆ octahedron, angles 86 to 94°]", "Br1": "1 Ce at 2.85 Å and 2 K at 3.17 Å", "Br2": "1 In at 2.59 Å and 2 K at 3.25 Å", "Br3": "1 In at 2.79 Å, 1 Ce at 3.00 Å and 1 K at 3.39 Å"}, "lowest_mixture_of_other_formulas": [{"formula": "K2CeBr5", "space_group": "Pnma", "share_of_atoms": 0.667, "formation_energy_eV_per_atom": -2.16, "structure_is_from": "the Materials Project"}, {"formula": "InBr3", "space_group": "C2/m", "share_of_atoms": 0.333, "formation_energy_eV_per_atom": -1.024, "structure_is_from": "the Materials Project"}], "energy_above_that_mixture_meV_per_atom": 72}, "structure": {"cell": {"a": 7.104, "b": 8.72, "c": 7.214, "beta": 93.12}, "sites": [["K", "2i", 0, 0.2596, 0], ["Ce", "1g", 0.5, 0, 0.5], ["In", "1h", 0.5, 0.5, 0.5], ["Br", "2m", 0.2748, 0, 0.1608], ["Br", "2n", 0.3042, 0.5, 0.1866], ["Br", "4o", 0.2743, 0.2662, 0.6301]], "relaxed_in": "r²SCAN+U (U = 1 eV on Ce)", "before_relaxation": {"source": "a calculated one from the Alexandria database", "space_group": "P2/m", "cell": {"a": 7.16, "b": 8.826, "c": 7.386, "beta": 93.68}, "sites": [["K", "2i", 0, 0.2571, 0], ["Ce", "1g", 0.5, 0, 0.5], ["In", "1h", 0.5, 0.5, 0.5], ["Br", "2m", 0.2767, 0, 0.1669], ["Br", "2n", 0.3018, 0.5, 0.1888], ["Br", "4o", 0.2772, 0.2622, 0.6267]]}}, "notes_on_the_results": {"notes": ["Through its 6 Br, Ce shares edges with 2 In. Through its 6 Br, In shares edges with 2 Ce. That count leaves out K.", "The formation energy is relative to bcc K, Ce's fitted energy, tetragonal In and solid Br₂.", "The magnetic order is undecided, since the lowest states are too close to rank with confidence.", "The magnetic order is in doubt, since the runs that ranked the orders may have filled the orbitals differently.", "Occupations of the f shells' natural orbitals, out of 1 for each spin, with U = 1 eV on Ce: Ce, majority 1.00, 0.04, 0.03 × 2, 0.01 × 3 and minority 0.03, 0.02 × 2, 0.01 × 3, 0.00.", "The band gap is direct, at Γ. Both edges of the gap belong to the majority spin. The valence bands are as high at the zone-boundary point k = (0, 0.5, 0), to within 0.01 eV. Here k is in the reciprocal axes of the conventional cell."]}, "run_times": {"relaxation_and_ground_state": ["The learned potential PET-MAD, first guess at the structure, which DFT may not use (12 atoms): 18 s on 4 vCPUs (AMD EPYC).", "r²SCAN+U single point, 14 runs: from 27 s to 4.4 min (both of those: 12 atoms, 16 k-points, spin-polarised, light settings) on 4 vCPUs (Intel Xeon), summing to 21 min.", "r²SCAN+U single point (24 atoms, 48 k-points, spin-polarised): 96 s on 16 vCPUs (AMD EPYC).", "r²SCAN+U search for the lowest filling of the orbitals, 2 runs (12 atoms, 8 k-points, spin-polarised, light settings): 16 to 84 s each on 4 vCPUs (Intel Xeon).", "r²SCAN+U relaxation, 3 runs (spin-polarised): from 68 s (12 atoms, 90 k-points, 2 steps) to 3.4 min (24 atoms, 48 k-points, 2 steps) on 16 vCPUs (Intel Xeon), summing to 6.6 min.", "r²SCAN+U relaxation (24 atoms, 48 k-points, spin-polarised, 2 steps): 4.0 min on 32 vCPUs (Intel Xeon).", "r²SCAN+U single point with band energies, 2 runs (12 atoms, 90 k-points, spin-polarised): 20 s (bands at 36 k-points) and 43 s (bands at 72 k-points) on 16 vCPUs.", "Together these used 6.1 vCPU-hours."]}}